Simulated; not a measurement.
{"what": "the Al 2p XPS line, atom by atom", "series": ["the Al 2p line in this stack, by the atom's bonds and depth, with typical atoms of the commonest and the most unlike bondings", "the Al 2p line of Al in each bonding at an interface, from that of the amorphous Al₂SiO₅ there, by the stack"], "stack": "Al₂SiO₅ on GaN(0001)", "model": "The clean cell has 275 atoms and is 11.5 × 11.5 Å in the plane. It repeats 13 Å of GaN and 11 Å of amorphous Al₂SiO₅, with no vacuum. The cell is a periodic stack of 13 Å of GaN(0001), at its own r²SCAN lattice in the plane, and 11 Å of amorphous Al₂SiO₅, of about 2.8 g/cm³. The channel's two faces have 14 Ga–O, 7 N–Al, 5 N–Si, 3 N–H and 1 Ga–H bonds. The film has just enough oxygen to close every shell. The learned potentials NEP89 and PET-MAD melted the film and cooled it over about 110 ps, with restraints that kept the faces' chosen bonds, the layers and a small dipole, and kept it from crystallising. It was chosen from several such quenches for a clean gap and a weak field in the channel, in r²SCAN. r²SCAN made and undid 12 defects in it, to let it settle, and relaxed its atoms and its period. A real interface has many local structures, and this is only one model.", "method": "XPS binding energies by ΔSCF in VASP 6.6.1, with plane waves to 420 eV and PAW potentials, in the screened hybrid HSE06, the meta-GGA r²SCAN and the GGA PBEsol, each self-consistent. A binding energy is the total energy with one core electron taken from one atom, less the ground state's, with the atoms held. The valence electrons relax about the hole. The hole is spherical and has no spin, and the other core electrons are frozen, so there are no multiplets, spin–orbit splittings, satellites or widths. The structures were relaxed beforehand in our DFT code's HSE06. The runs have the one k-point (¼, ¼, ¼). The electron leaves the cell, and the hole's periodic images are removed by this study's own solution of Komsa and Pasquarello's model, with the layers' calculated optical permittivities. That leaves a lone hole at its nearest interface, with the thick layer on each side going on for ever, and with any layer of under 8.5 Å between them as it is. No layer has free carriers. The PAW files are Al_GW, Ga_d, H, N, O and Si_GW. VASP's warning from BRMIX comes once, as a charged cell's run starts from neutral atoms' densities, and is harmless there. Where mixing didn't settle, a run went on by direct minimisation, and any error from FEXCP is that first try's.", "known_errors": "Against measurements, this study's HSE06 values (r²SCAN's at metals) were off on average by 0.32 eV (28.4%) in 55 shifts of atoms at interfaces or defects (with the right sign in 50 of the 51 of 0.3 eV or more), 0.33 eV (12.1%) in 16 shifts between layers (with the right sign in 16 of the 16 of 0.3 eV or more) and 0.42 eV (42% of a typical shift of 1 eV) in 38 lines counted from another element's or from a metal's Fermi level. Our marks are 25% with nine right signs in ten for each of the first two groups, and 0.5 eV for the third. By those, the first misses. Without GeO₂'s values, whose miss led us to change Ge's PAW file, the first group was 0.29 eV (26.6%) off, and the first misses. 49 more measured values have no calculated one. A measured peak's assignment to a bonding is itself often inferred, and some were measured on another shell, as Ga's and Ge's 3d. As a test of the frozen core, HSE06's shifts between gas molecules were set against all-electron ΔSCF in PySCF: Al 2p was, on average over 2 shifts, 0.15 eV (12%) off. In r²SCAN, a cell of twice the area moved six shifts in three clean stacks by up to 0.04 eV (4% of a shift of 1 eV), and a 4 × 4 mesh of k-points by up to 0.01. A shift between two layers includes this model's interface dipole. Its error can only be judged from the band offsets, which have the functional's own error too.", "conventions": "A shift is positive where the binding energy is higher, and counts from a layer's mean line in the clean stack: Al 2p from that of the amorphous Al₂SiO₅. A mean line is that of the layer's regular inner atoms, with their mean initial state and the mean screening of up to three of them. A shift's initial-state part is that of the core's Kohn–Sham level in the ground state, and its final-state part is the rest, which comes from how the hole is screened. Each binding energy is calculated as a difference from the same line in a gas, and put on an absolute scale by the measured Al 2p at 79.33 eV in Al(C₅H₇O₂)₃ (as given in Schaaf, Lawrence Berkeley Laboratory preprint LBL-4176, 1975, on an old scale that is probably about 0.2 eV low). A shift uses no measured value. The valence edge of GaN is its bulk's, at the layer's middle in the clean stack, in each functional's own bands, and a crystal's includes spin–orbit coupling. Its distance from this cell's last filled level is our DFT code's, with r²SCAN's for PBEsol. A measurement from the Fermi level is higher by that level's height over the edge. An IAO charge is an atom's charge in our DFT code's intrinsic atomic orbitals, in HSE06, without the hole. Atoms keep their numbers in the clean stack. A depth counts from the plane that divides two layers, which an interface's own atoms can lie on either side of. Interface 1 is the Ga face, (0001), of GaN under Al₂SiO₅. Interface 2 is the N face, (000-1), of GaN under Al₂SiO₅.", "mean_lines": [{"line": "Al 2p", "layer": "amorphous Al₂SiO₅", "inner_atoms": 14, "of_which_a_hole_counts_in_the_mean": 3, "shift_eV": "the zero", "Al 2p binding energy from the valence edge of GaN, eV": {"HSE06": 73.25, "r²SCAN": 73.78, "PBEsol": 73.99}, "standard_deviation_of_their_initial_state_shifts_in_PBEsol_eV": 0.35, "slope_of_the_layer's_initial_state_shifts_along_z_in_PBEsol_eV_per_nm": 0.09, "part of the line that is screening by the other layers, in the continuum model, eV": -0.12}], "atoms_with_a_hole": [{"atom": "Al235", "place": "1.9 Å into the amorphous Al₂SiO₅ from interface 1", "bonds_angstrom": {"O157": 1.724, "O153": 1.798, "O203": 1.85, "O185": 1.914, "O154": 2.205}, "iao_charge": 1.32, "Al 2p shift, eV": {"HSE06": -0.45, "r²SCAN": -0.44, "PBEsol": -0.45}, "parts_of_PBEsol's_shift_eV": {"initial_state": -0.27, "final_state": -0.18}}, {"atom": "Al170", "place": "3.0 Å into the amorphous Al₂SiO₅ from interface 1", "bonds_angstrom": {"O196": 1.695, "O198": 1.718, "O247": 1.763, "O175": 1.821}, "iao_charge": 1.34, "Al 2p shift, eV": {"HSE06": -1.19, "r²SCAN": -1.18, "PBEsol": -1.11}, "parts_of_PBEsol's_shift_eV": {"initial_state": -1.13, "final_state": 0.02}}, {"atom": "Al246", "place": "4.5 Å into the amorphous Al₂SiO₅ from interface 1", "bonds_angstrom": {"O226": 1.747, "O218": 1.778, "O203": 1.884, "O193": 1.947, "O260": 2.057}, "iao_charge": 1.35, "Al 2p shift, eV": {"HSE06": 0.34, "r²SCAN": 0.34, "PBEsol": 0.32}, "parts_of_PBEsol's_shift_eV": {"initial_state": 0.31, "final_state": 0.01}}, {"atom": "Al271", "place": "4.8 Å into the amorphous Al₂SiO₅ from interface 1", "bonds_angstrom": {"O214": 1.72, "O202": 1.853, "O248": 1.926, "O240": 1.983, "O254": 2.012}, "iao_charge": 1.37, "Al 2p shift, eV": {"HSE06": 0.06, "r²SCAN": 0.06, "PBEsol": 0.03}, "parts_of_PBEsol's_shift_eV": {"initial_state": 0.06, "final_state": -0.03}}, {"atom": "Al176", "place": "4.1 Å into the amorphous Al₂SiO₅ from interface 2", "bonds_angstrom": {"O180": 1.681, "O187": 1.794, "O241": 1.806, "O218": 1.806}, "iao_charge": 1.39, "Al 2p shift, eV": {"HSE06": -0.45, "r²SCAN": -0.44, "PBEsol": -0.4}, "parts_of_PBEsol's_shift_eV": {"initial_state": -0.43, "final_state": 0.03}}, {"atom": "Al220", "place": "1.0 Å into the amorphous Al₂SiO₅ from interface 2", "bonds_angstrom": {"O204": 1.794, "O186": 1.81, "O273": 1.842, "N9": 1.987, "O242": 1.992}, "iao_charge": 1.25, "Al 2p shift, eV": {"HSE06": -0.88, "r²SCAN": -0.85, "PBEsol": -0.84}, "parts_of_PBEsol's_shift_eV": {"initial_state": -0.54, "final_state": -0.3}}, {"atom": "Al194", "place": "0.8 Å into the amorphous Al₂SiO₅ from interface 2", "bonds_angstrom": {"O259": 1.702, "O237": 1.74, "O188": 1.839, "N1": 1.864}, "iao_charge": 1.28, "Al 2p shift, eV": {"HSE06": -0.88, "r²SCAN": -0.88, "PBEsol": -0.82}, "parts_of_PBEsol's_shift_eV": {"initial_state": -0.55, "final_state": -0.27}}], "agreement_of_the_functionals_on_those_shifts": {"margin": 0.1, "all methods": {"on_each_atom's_sign": {"agree": 6, "disagree": 0, "too_close_to_tell": 1}, "on_each_pair's_order": {"agree": 19, "disagree": 0, "too_close_to_tell": 2}}, "r²SCAN against HSE06": {"on_each_atom's_sign": {"agree": 6, "disagree": 0, "too_close_to_tell": 1}, "on_each_pair's_order": {"agree": 19, "disagree": 0, "too_close_to_tell": 2}, "mean_difference": 0.00857, "mean_absolute_difference_as_percent_of_the_mean_size": 1.4, "mean_absolute_difference_in_changes_between_atoms_as_percent_of_their_mean_size": 1.7}, "PBEsol against HSE06": {"on_each_atom's_sign": {"agree": 6, "disagree": 0, "too_close_to_tell": 1}, "on_each_pair's_order": {"agree": 19, "disagree": 0, "too_close_to_tell": 2}, "mean_difference": 0.0257, "mean_absolute_difference_as_percent_of_the_mean_size": 6.6, "mean_absolute_difference_in_changes_between_atoms_as_percent_of_their_mean_size": 7.8}}, "PBEsol's initial-state shifts of all the Al atoms, with no hole": [{"layer": "amorphous Al₂SiO₅", "bonded_to": "three O and one N", "atoms": 3, "mean_eV": -0.72, "range_eV": [-1.08, -0.53]}, {"layer": "amorphous Al₂SiO₅", "bonded_to": "four O and one N", "atoms": 4, "mean_eV": -0.2, "range_eV": [-0.86, 0.37]}, {"layer": "amorphous Al₂SiO₅", "bonded_to": "four O", "atoms": 12, "mean_eV": -0.42, "range_eV": [-1.13, 0.59]}, {"layer": "amorphous Al₂SiO₅", "bonded_to": "five O", "atoms": 11, "mean_eV": -0.01, "range_eV": [-0.6, 0.44]}], "median minutes for one hole on 32 CPUs, with each functional starting from the last one's orbitals": {"PBEsol": 6.2, "r²SCAN": 5.9, "HSE06": 47.0}, "run_times": ["single points of the ground state in VASP, in PBEsol, then r²SCAN, then HSE06 (275 atoms): 3,941 s on 32 vCPUs (AMD EPYC).", "single points with a core hole in VASP, in PBEsol, then r²SCAN, then HSE06, 7 runs (275 atoms): 2,422 to 5,859 s each on 32 vCPUs (AMD EPYC, Intel Xeon)."]}